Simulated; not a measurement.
{"formula": "SrMg9Al2", "space_group": "I4_1/amd", "property": "plasma frequency and Fermi velocity", "method": {"name": "r²SCAN", "program": "The DFT code and BoltzTraP2 26.3.1", "known_error": "In our tests on 28 metals, its plasma frequencies missed the measured ones by 13% in the median and were mostly too high, most of all in the magnets Fe and FeSn, at 1.7 and 2.6 times the measured."}, "notes": ["BoltzTraP2 interpolated the bands from 5515 irreducible k-points. The sums over the Fermi surface are at 300 K, without spin–orbit coupling. The plasma frequency is Drude's, unscreened. All electrons are taken to have one mean free path λ, which isn't calculated. Correlations that make electrons heavier are left out."], "values": {"plasma_frequency_eV": 3.3, "rms_fermi_velocity_1e5_m_per_s": 4.33, "resistivity_times_mean_free_path_1e-16_ohm_m2": 21.3, "lowest_plasma_frequency_eV": 3.08, "highest_plasma_frequency_eV": 3.7, "resistivity_times_mean_free_path_along_best_axis_1e-16_ohm_m2": 18.5, "resistivity_times_mean_free_path_along_worst_axis_1e-16_ohm_m2": 23.0}, "structure": {"origin_choice": 2, "cell": {"a": 12.123, "c": 7.771}, "sites": [["Sr", "4a", 0, 0.75, 0.125], ["Mg", "4b", 0, 0.25, 0.375], ["Mg", "32i", 0.1233, 0.049, 0.1848], ["Al", "8d", 0, 0, 0.5]], "relaxed_in": "r²SCAN", "starting_structure": "a calculated one from the Alexandria database"}, "ground_state": {"method": "r²SCAN", "program": "dft", "energy_above_hull_meV_per_atom": 18, "magnetic_order": "none"}, "notes_on_the_results": {"notes": ["The plasma frequency is 3.08 eV in the ab plane and 3.70 along c, with a root mean square of 3.30. On their own k-mesh, these sums have 0.53 states per eV and atom at the Fermi level.", "The resistivity times λ is 23.0 × 10⁻¹⁶ Ω m² in the ab plane and 18.5 along c, with a harmonic mean of 21.3."]}, "run_times": {"this_property": ["r²SCAN single point with band energies, 17 runs (24 atoms, 96 k-points): from 12 s (bands at 26 k-points) to 2.3 min (bands at 1,379 k-points) on 16 vCPUs (AMD EPYC), summing to 18 min.", "BoltzTraP2, band interpolation and Boltzmann transport, 6 runs (24 atoms, 9 bands): from 2 s (26 irreducible k-points) to 27 s (1,881 irreducible k-points) on 4 vCPUs (AMD EPYC), summing to 48 s.", "BoltzTraP2, band interpolation and Boltzmann transport (24 atoms, 9 bands, 5,515 irreducible k-points): 2.5 min on 32 vCPUs (AMD EPYC).", "Together these used 6.1 vCPU-hours."]}}